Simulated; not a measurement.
{"formula": "CsTlCdBr4", "space_group": "P2_1/m", "property": "Bader charges", "method": {"name": "r²SCAN+rVV10, with Bader's analysis of the density", "program": "our DFT code", "known_error": "In our tests on over 100 crystals, our DFT code's and VASP's mean charges of an element differed by 0.01 e in the median, and by about 0.3 e at most, in perchlorates, where our DFT code's match a calculation with all the electrons."}, "notes": ["A Bader charge is not an oxidation state: in a salt it's usually smaller, and in an alloy it also counts how the atoms share the space.", "Our own script averages the atoms' charges, and gives any maximum of the density on a bond between two like atoms of a non-metal or metalloid to those atoms.", "The values leave out spin–orbit coupling.", "The remaining notes are on the crystal's structure and ground state.", "Without spin–orbit coupling, the gap in r²SCAN+rVV10 of a halide of Tl or Pb is typically about 10% too narrow.", "With spin–orbit coupling a gap in r²SCAN+rVV10 is usually too narrow, so it needn't be nearer the real one than the gap without."], "caution": "The crystal's structure or ground state is in some doubt; see the notes after the results.", "values": {"mean_charges_e": {"Cs": 0.86, "Tl": 0.7, "Cd": 0.98, "Br": -0.63}, "mean_basin_volumes_Å3": {"Cs": 39.9, "Tl": 32.0, "Cd": 19.6, "Br": 39.4}}, "structure": {"cell": {"a": 6.656, "b": 7.665, "c": 10.695, "beta": 114.09}, "sites": [["Cs", "2e", 0.2037, 0.25, 0.4194], ["Tl", "2e", 0.3288, 0.25, 0.979], ["Cd", "2e", 0.6923, 0.25, 0.7986], ["Br", "2e", 0.8812, 0.25, 0.6325], ["Br", "2e", 0.9091, 0.25, 0.0623], ["Br", "4f", 0.5676, 0.0194, 0.2591]], "relaxed_in": "r²SCAN+rVV10", "starting_structure": "a calculated one from the Alexandria database"}, "ground_state": {"method": "r²SCAN+rVV10", "program": "our DFT code", "energy_above_hull_meV_per_atom": 44, "magnetic_order": "none"}, "notes_on_the_results": {"notes": ["The remaining notes are on the crystal's structure and ground state.", "The crystal's relaxation moved far from the starting structure."]}, "run_times": {"this_property": ["Our DFT code, r²SCAN+rVV10 single point with Bader charges (14 atoms, 80 k-points): 19 s on 16 vCPUs (Intel Xeon)."]}}